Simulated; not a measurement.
{"formula": "KYbP2O7·2H2O", "space_group": "P2_1/c", "property": "effective masses", "method": {"name": "r²SCAN without spin–orbit coupling or phonons, as the bare bands' conductivity masses, averaged over each edge's carriers at 300 K", "program": "The DFT code and BoltzTraP2 26.3.1"}, "notes": ["A carrier's mass is the harmonic mean over directions.", "The distance to the next band is the least at one k-point, among the states within 0.1 eV of the edge.", "A density-of-states mass is that of one band with both spins which would hold as many carriers.", "Spin–orbit coupling on its heavy atoms can change the masses markedly.", "The moments are held in their order, which a real crystal may have lost at 300 K. Another order, even of nearly the same energy, can halve or double a heavy mass.", "Values are capped at 50 mₑ. A heavier mass is only rough, and the interpolation's noise can make it far too light.", "Coordinates of k are in the reciprocal axes of the conventional cell.", "The remaining notes are on the crystal's structure and ground state.", "r²SCAN binds trivalent Yb too weakly, by about 0.6 eV for each Yb atom beyond its usual error, and divalent YbCl₂ by 0.4, in our tests against measurement. It also puts Yb's filled 4f levels too high, which narrows the gap of a compound of divalent Yb or closes it.", "Beside the open 4f shell of trivalent Ce, Eu or Yb, the gap in r²SCAN usually opens at the 4f levels, and was 4 to 8 times too narrow in our tests on five oxides.", "With spin–orbit coupling a gap in r²SCAN is usually too narrow, so it needn't be nearer the real one than the gap without.", "r²SCAN can choose the wrong magnetic order, or give one to a crystal that really has none."], "caution": "Some of these results are doubtful; see the notes after them.", "structure": {"cell": {"a": 7.69, "b": 10.395, "c": 9.996, "beta": 93.02}, "sites": [["K", "4e", 0.2469, 0.2197, 0.349], ["Yb", "4e", 0.2502, 0.6204, 0.1711], ["H", "4e", 0.0339, 0.1888, 0.0368], ["H", "4e", 0.2137, 0.4956, 0.4549], ["H", "4e", 0.0735, 0.0749, 0.1309], ["H", "4e", 0.3464, -0.1122, 0.9599], ["P", "4e", 0.1043, 0.6052, 0.8336], ["P", "4e", 0.4663, 0.6481, 0.8746], ["O", "4e", 0.002, 0.5101, 0.2144], ["O", "4e", 0.0871, 0.7161, 0.7349], ["O", "4e", 0.0767, 0.6461, 0.9769], ["O", "4e", 0.1218, 0.1229, 0.0572], ["O", "4e", 0.2799, 0.555, 0.4006], ["O", "4e", 0.3042, 0.5531, 0.8308], ["O", "4e", 0.3701, 0.0691, 0.637], ["O", "4e", 0.4368, 0.6907, 0.0171], ["O", "4e", 0.4569, 0.74, 0.2778]], "relaxed_in": "r²SCAN", "starting_structure": "a calculated one from the Materials Project"}, "values": {"electron_mass_mₑ": 49, "electron_masses_by_direction_mₑ": {"along b": 35, "at 9° from the normal to the ab plane": 48, "at 9° from a": "over 50"}, "electron_density_of_states_mass_mₑ": 10, "effective_density_of_conduction_states_at_300_K_per_cm3": 8e+20, "conduction_bottom_at": "zone-boundary point k = (0.5, 0, 0)", "distance_to_the_next_conduction_band_of_its_spin_eV": 0.0, "distance_to_the_conduction_bottom_of_the_other_spin_eV": 4.6, "hole_mass_mₑ": 43, "hole_masses_by_direction_mₑ": {"along b": 32, "along [10−1]": 46, "at 16° from [101]": "over 50"}, "hole_density_of_states_mass_mₑ": 11, "effective_density_of_valence_states_at_300_K_per_cm3": 9.1e+20, "valence_top_at": "zone-boundary point k = (0.5, 0, 0)", "distance_to_the_next_valence_band_of_its_spin_eV": 0.0, "distance_to_the_valence_top_of_the_other_spin_eV": 0.14}, "ground_state": {"method": "r²SCAN", "program": "dft", "energy_above_hull_meV_per_atom": 16, "magnetic_order": "ferromagnetic", "kind_of_order_is_decided_in_this_method": false}, "notes_on_the_results": {"notes": ["Electrons, whose edge lies at the zone-boundary point k = (0.5, 0, 0): 34.6 mₑ along b, 47.9 at 9° from the normal to the ab plane and 91 at 9° from a, with a harmonic mean of 49.4. Their density-of-states mass, that of one band with both spins which would hold as many carriers as all their valleys do, is 10.0 mₑ. At the edge's own wavevector, the next band of its spin lies 0.07 eV higher. Among the states within 0.1 eV of the edge, that vertical distance falls to zero. The other spin's edge lies about 4.60 eV higher.", "Holes, whose edge lies at the zone-boundary point k = (0.5, 0, 0): 31.9 mₑ along b, 46.4 along [10−1] and 61 at 16° from [101], with a harmonic mean of 43.3. Their density-of-states mass, that of one band with both spins which would hold as many carriers as all their valleys do, is 11.0 mₑ. At the edge's own wavevector, the next band of its spin lies 0.06 eV lower. Among the states within 0.1 eV of the edge, that vertical distance falls to zero. The other spin's edge lies about 0.14 eV lower.", "The gap of these bands, 1.01 eV, is well under HSE06's, 4.78, so their edges may be other states than the real ones, or have other shapes.", "The remaining notes are on the crystal's structure and ground state.", "The magnetic order is undecided, since the lowest states are too close to rank with confidence.", "The gap depends on the order: in r²SCAN and on the same k-points, another state, with opposed spins and no net moment, has a gap that is 0.07 eV wider.", "The ground state's band edges weren't searched for again with spin–orbit coupling, so its gap with that may be too wide."], "on_the_method": {"known_error": "We have no test on magnets or on bands as narrow as its electrons' and holes', whose masses depend strongly on the functional, and whose real carriers often hop as small polarons."}}, "run_times": {"this_property": ["r²SCAN single point with band energies, 7 runs (68 atoms, 54 k-points, spin-polarised): from 55 s (bands at 1 k-point) to 4.3 min (bands at 160 k-points) on 16 vCPUs (AMD EPYC), summing to 21 min.", "BoltzTraP2, band interpolation and Boltzmann transport (68 atoms, 28 bands, 82 irreducible k-points): 5 s on 4 vCPUs (AMD EPYC).", "Together these used 5.6 vCPU-hours."]}}